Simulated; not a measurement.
{"formula": "Li2Co(SO4)2", "space_group": "P2_1/c", "property": "lattice thermal conductivity", "of": {"temperature_K": 600}, "method": {"name": "the phonons' Boltzmann equation with three-phonon, four-phonon and isotope scattering but none by spins, and wave-like tunnelling between branches, on forces from r²SCAN+U", "program": "The DFT code, phono3py 4.13 and FourPhonon 1.3, with our own scripts for the force constants", "known_error": "In our test of r²SCAN near 300 K on 7 crystals with such strongly damped phonons, it was typically a factor of 1.4 from the measured value, and mostly too low. None of those was a metal or a magnet, or held hydrogen."}, "notes": ["The crystal is taken as perfectly ordered, and any mixing of its elements on one kind of site, as in a solid solution, would usually lower the conductivity, and greatly if their masses differ widely.", "The conductivity is a mean over directions, for the perfect lattice as it is at 0 K, whether or not that survives to this temperature.", "The force constants were fitted to the forces in 70 randomly displaced supercells, with Born charges found by perturbation theory with PBEsol+U, on the crystal as relaxed in that, with a U of 3.32 eV on Co.", "The forces are those of the antiferromagnetic state that was calculated, at 0 K. Heat that the spins carry is left out, and so is their scattering of phonons. That scattering would lower the lattice's part, above all where the spins are disordered. In our test at 300 K, MnF₂, MnO and MnTe, and NiO and Fe₂O₃ with a U, came out at 0.7 to 1.4 times their measured conductivities, but Cr₂O₃ at 3.4 times.", "The strongest bonds set the cubic forces' share, which says little of a loosely held atom.", "The carriers' medians are weighted by the heat that each mode carries, and that of the free path needn't be the product of the other two. These medians follow whichever modes still carry the heat, so more scattering can raise them.", "Branches are counted from the lowest at each wavevector.", "The phonons' mesh has 225 wavevectors, and a listed mode's share of the heat is that of all its equivalent wavevectors together. The modes nearest Γ also stand for the longer waves that the mesh misses, so their shares, and those of the lowest frequencies, depend on the mesh. The four-phonon rates are sampled at random, so the lifetime and share of a mode that is scattered mostly that way can be far off.", "Tunnelling between branches is in the conductivity, and is left out of the shares of the heat and of the medians.", "An element's sites are numbered in the order in which the structure lists them.", "The heat capacity and the diffusivity too are the vibrations' alone.", "Wavevectors q are in the reciprocal axes of the conventional cell.", "The remaining notes are on the crystal's structure and ground state.", "In our tests on oxides, the gap in r²SCAN with a U missed measured ones by 0.5 eV on average, and was about as often too wide as too narrow.", "r²SCAN+U can choose the wrong magnetic order, or give one to a crystal that really has none."], "caution": "Some of these results are doubtful; see the notes after them.", "values": {"conductivity_W_per_m_K": 1.7, "conductivity_by_axis_W_per_m_K": {"a": 1.9, "b": 1.5, "c": 1.9}, "principal_conductivities_W_per_m_K": [1.5, 1.7, 2.0], "isotopically_pure_conductivity_W_per_m_K": 1.7, "conductivity_in_100_nm_grains_W_per_m_K": 1.6, "conductivity_by_axis_within_one_100_nm_grain_W_per_m_K": {"a": 1.8, "b": 1.4, "c": 1.7}, "frequency_below_which_heat_is_carried_in_100_nm_grains_cm-1": {"50%": 67, "90%": 193}, "percent_of_heat_by_the_lowest_three_branches_in_100_nm_grains": 70, "lattice_thermal_diffusivity_mm2_per_s": 0.56, "isochoric_heat_capacity_MJ_per_m3_K": 3.08, "heat_carriers": {"median_free_path_nm": 6.1, "median_speed_km_per_s": 2.9, "median_lifetime_ps": 1.8, "percent_of_heat_capacity_that_carries_half_the_heat": 0.87}, "frequency_below_which_heat_is_carried_cm-1": {"50%": 66, "90%": 183}, "percent_of_heat_by_frequency_cm-1": {"0 to 50": 34, "50 to 100": 41, "100 to 150": 11, "150 to 200": 5, "200 to 250": 2, "250 to 300": 1, "over 300": 5}, "percent_of_heat_by_branch": {"1": 27, "2": 24, "3": 22, "4": 5, "5": 3, "6": 2, "7 to 78": 18}, "modes_that_carry_the_most_heat": [{"branch": 3, "at": "q = (0, 0, 1/5)", "equivalent_wavevectors": 2, "frequency_cm-1": 46, "speed_km_per_s": 5.0, "lifetime_ps": 6.2, "percent_of_heat": 3.1}, {"branch": 2, "at": "q = (1/9, 0, −1/5)", "equivalent_wavevectors": 2, "frequency_cm-1": 30, "speed_km_per_s": 3.2, "lifetime_ps": 15, "percent_of_heat": 3.0}, {"branch": 3, "at": "q = (0, 1/5, 0)", "equivalent_wavevectors": 2, "frequency_cm-1": 42, "speed_km_per_s": 5.0, "lifetime_ps": 4.4, "percent_of_heat": 2.2}, {"branch": 3, "at": "q = (1/9, 0, 0)", "equivalent_wavevectors": 2, "frequency_cm-1": 52, "speed_km_per_s": 5.8, "lifetime_ps": 3.4, "percent_of_heat": 2.2}, {"branch": 3, "at": "q = (1/9, 1/5, −1/5)", "equivalent_wavevectors": 4, "frequency_cm-1": 66, "speed_km_per_s": 5.3, "lifetime_ps": 2.2, "percent_of_heat": 2.1}, {"branch": 1, "at": "q = (0, 1/5, 1/5)", "equivalent_wavevectors": 4, "frequency_cm-1": 33, "speed_km_per_s": 2.9, "lifetime_ps": 7.2, "percent_of_heat": 2.0}, {"branch": 1, "at": "q = (1/9, 1/5, 0)", "equivalent_wavevectors": 4, "frequency_cm-1": 35, "speed_km_per_s": 3.1, "lifetime_ps": 6.2, "percent_of_heat": 2.0}, {"branch": 3, "at": "q = (1/9, 0, −1/5)", "equivalent_wavevectors": 2, "frequency_cm-1": 49, "speed_km_per_s": 5.5, "lifetime_ps": 3.2, "percent_of_heat": 1.9}], "heat_capacity_weighted_anharmonic_linewidth_percent_of_frequency": 6.3, "that_linewidth_without_four_phonon_scattering_percent": 3.7, "cubic_forces_at_classical_thermal_displacements_percent_of_harmonic": 19, "four_phonon_percent_of_heat_carrying_phonons_scattering": 30, "tunnelling_percent_of_conductivity": 34}, "structure": {"cell": {"a": 4.969, "b": 8.075, "c": 8.767, "beta": 121.43}, "sites": [["Li", "4e", 0.0057, 0.1342, 0.6008], ["Co", "2a", 0, 0, 0], ["S", "4e", 0.3377, 0.6966, 0.3022], ["O", "4e", 0.184, 0.5809, 0.1523], ["O", "4e", 0.2035, 0.6339, 0.7463], ["O", "4e", 0.2866, 0.6486, 0.4484], ["O", "4e", 0.318, 0.1997, 0.1267]], "relaxed_in": "r²SCAN+U (U = 2.3 eV on Co)", "starting_structure": "a calculated one from the Materials Project"}, "ground_state": {"method": "r²SCAN+U", "program": "dft", "energy_above_hull_meV_per_atom": 0, "magnetic_order": "antiferromagnetic"}, "notes_on_the_results": {"notes": ["Those differ slightly, which adds to the error of any difference between the runs, and can by itself fail a check.", "The direction of the lowest principal value lies along b.", "The conductivity would be 35% higher without four-phonon scattering, and unchanged in the relaxation-time approximation.", "Our own correction for the longest sound waves, which phono3py's mesh samples poorly, gives 10% of the conductivity.", "The grains' walls are taken to scatter every phonon. The conductivity in grains includes 0.58 W/(m K) of tunnelling, which was calculated again with the walls' scattering added to the modes' widths. The values by axis within one grain include tunnelling.", "Tunnelling isn't calculated again for the mean values without four-phonon scattering and with one isotope of each element, but is held at 0.58 W/(m K).", "By the fitted force constants, the lowest optical mode at Γ is 79 cm⁻¹, moving the atoms mostly along a, with 57% of its kinetic energy on O (30% on O3 and 23% on O4), 27% on Co and 13% on S; and the lowest mode of the waves that double the cell, at q = (0, 1/2, 0), is 55 cm⁻¹, moving the atoms mostly along a, with 49% of its kinetic energy on O (18% on O3 and 15% on O4), 23% on Co and 22% on S. A mode can be low because its atoms are heavy, so these shares needn't show which atom is held most loosely.", "At 600 K its phonons are strongly damped. Heat then also shifts their frequencies, which is left out, and can change the value by a third or more.", "A separate calculation of its harmonic spectrum, by frozen waves, found no imaginary mode at its own wavevectors."]}, "run_times": {"this_property": ["Drawing of randomly displaced supercells: 3 s on 4 vCPUs (Intel Xeon).", "r²SCAN+U single point, 72 runs (spin-polarised): from 17 s (104 atoms, 2 k-points) to 4.3 min (130 atoms, 2×2×2 k-mesh) on 16 vCPUs, summing to 61 min.", "r²SCAN+U single point, 2 runs (spin-polarised): 5.0 min (78 atoms, 6 k-points) and 6.8 min (104 atoms, 4 k-points) on 16 vCPUs (AMD EPYC).", "PBEsol+U single point, 3 runs (26 atoms, spin-polarised): from 10 s (45 k-points) to 27 s (144 k-points) on 16 vCPUs (AMD EPYC), summing to 49 s.", "PBEsol+U search for the lowest filling of the orbitals (26 atoms, 12 k-points, spin-polarised, light settings): 49 s on 4 vCPUs (AMD EPYC).", "PBEsol+U relaxation (26 atoms, 45 k-points, spin-polarised, 6 steps): 12 s on 16 vCPUs (AMD EPYC).", "PBEsol+U single point with band energies, 2 runs (26 atoms, 144 k-points, spin-polarised): 31 s (bands at 45 k-points) and 48 s (bands at 125 k-points) on 16 vCPUs (AMD EPYC).", "PBEsol+U DFPT permittivity and Born charges with their ground state (26 atoms, 45 k-points, further k-points of its own for the field's response, spin-polarised): 2.8 min on 16 vCPUs (AMD EPYC).", "phono3py and FourPhonon, phonon Boltzmann transport with three-phonon scattering and randomly sampled four-phonon processes, after a fit of force constants to given forces (26 atoms, 225 three-phonon q-points): 6.3 min on 16 vCPUs (AMD EPYC).", "Together these used 23 vCPU-hours."]}}